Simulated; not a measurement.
{"formula": "CsMg4BiSb2", "space_group": "P4/mmm", "property": "effective masses", "method": {"name": "r²SCAN+rVV10 without spin–orbit coupling or phonons, as the bare bands' conductivity masses, averaged over each edge's carriers at 300 K", "program": "The DFT code and BoltzTraP2 26.3.1", "known_error": "Without spin–orbit coupling, masses in compounds of Tl, Pb, Bi, Po or At can be far off, and in our tests on two lead chalcogenides were about four times the measured ones or more."}, "notes": ["A carrier's mass is the harmonic mean over directions.", "The distance to the next band is the least at one k-point, among the states within 0.1 eV of the edge.", "Spin–orbit coupling on its heavy atoms can change the masses markedly.", "Coordinates of k are in the reciprocal axes of the conventional cell.", "The remaining notes are on the crystal's structure and ground state.", "Without spin–orbit coupling, the gap in r²SCAN+rVV10 of a compound of Pb, Bi or Po can be far wider than the real one, as it is in PbTe and Bi₂Te₃.", "With spin–orbit coupling a gap in r²SCAN+rVV10 is usually too narrow, so it needn't be nearer the real one than the gap without."], "structure": {"cell": {"a": 4.75, "c": 11.461}, "sites": [["Cs", "1a", 0, 0, 0], ["Mg", "4i", 0, 0.5, 0.337], ["Bi", "1b", 0, 0, 0.5], ["Sb", "2h", 0.5, 0.5, 0.2042]], "relaxed_in": "r²SCAN+rVV10", "starting_structure": "a calculated one from the Alexandria database"}, "values": {"electron_mass_mₑ": 0.36, "electron_masses_by_direction_mₑ": {"in the ab plane": 0.33, "along c": 0.48}, "electron_density_of_states_mass_mₑ": 0.36, "effective_density_of_conduction_states_at_300_K_per_cm3": 5.4e+18, "conduction_bottom_at": "M", "distance_to_the_next_conduction_band_eV": 1.11, "hole_mass_mₑ": 0.9, "hole_masses_by_direction_mₑ": {"in the ab plane": 1.4, "along c": 0.52}, "hole_density_of_states_mass_mₑ": 2.1, "effective_density_of_valence_states_at_300_K_per_cm3": 7.8e+19, "valence_top_at": "near k = (0.08, 0.08, 0)", "distance_to_the_next_valence_band_eV": 0.01}, "ground_state": {"method": "r²SCAN+rVV10", "program": "dft", "energy_above_hull_meV_per_atom": 16, "magnetic_order": "none"}, "run_times": {"this_property": ["r²SCAN+rVV10 single point with band energies, 2 runs (8 atoms, 100 k-points): 15 s (bands at 1 k-point) and 17 s (bands at 30 k-points) on 4 vCPUs (Intel Xeon).", "r²SCAN+rVV10 single point with band energies, 5 runs (8 atoms, 100 k-points): from 10 s (bands at 149 k-points) to 16 s (bands at 320 k-points) on 16 vCPUs (Intel Xeon), summing to 60 s.", "BoltzTraP2, band interpolation and Boltzmann transport (8 atoms, 4 bands, 640 irreducible k-points): 10 s on 4 vCPUs (Intel Xeon).", "Together these used 19 vCPU-minutes."]}}